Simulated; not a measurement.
{"formula": "Pa2PN5", "space_group": "C2/c", "property": "orbital make-up of the electronic states", "method": {"name": "r²SCAN, with Löwdin's projections of the states", "program": "our DFT code", "known_error": "In our tests on 61 crystals, our DFT code and VASP agreed within 0.05 eV on a centre and 1 point on a share nine times in ten, but another choice of orbitals often changes a share by 10 to 60% of itself, and typically moves a centre by 0.1 eV, or by 0.3 for an early metal's d and 0.7 for a metal's p."}, "notes": ["Our DFT code projects the states on free atoms' orbitals, made orthogonal by Löwdin's method, and our own script averages over energy, so counts and shares are approximate.", "A shell's centre is the mean energy of the middle 80% of its filled states, over all its element's atoms, and its marks are the means around their 10% and 90% points. Its count includes its share of the bonds, so a formally empty shell has one too.", "What a shell has below the lowest energy that is counted, as in the 2s bands of N, O and F, is left out, so its count can be short.", "Energies are from the valence-band top, and states are counted down to −12 eV. A shell may have gaps between its marks, so its centre is a mean and needn't be a level. Weight in a distant band can pull a mark far out, and the centre too.", "In reality the 5f states of Pa are much changed by spin–orbit coupling and by correlation, which are left out, so their figures are only a rough guide.", "The shares of the highest filled and the lowest empty state are means over any states that are degenerate with them. Those within 0.3 eV can differ, since a flatter band nearby can outweigh that state.", "The rest of the states lies in shells that aren't named, such as most elements' outer s, or in no orbital, as between the atoms. Most metals' empty p shells aren't projected on, so their neighbours' counts and shares take in part of that weight.", "The d shell of Pa is wide enough to take in part of the neighbours' states, so its weight in the filled states can be too high.", "The remaining notes are on the crystal's structure and ground state.", "Few compounds of Pa have been made, so a missing competing phase is likelier than usual.", "The gap in r²SCAN is typically 20 to 30% too narrow, by our tests."], "values": {"filled_shells": {"Pa 6d": {"electrons_per_atom": 1.9, "centre_eV": -3.4, "lower_mark_eV": -6.8, "upper_mark_eV": -1.2}, "Pa 5f": {"electrons_per_atom": 1.5, "centre_eV": -1.65, "lower_mark_eV": -4.4, "upper_mark_eV": -0.4}, "P 3p": {"electrons_per_atom": 1.1, "centre_eV": -5.02, "lower_mark_eV": -6.2, "upper_mark_eV": -3.4}, "N 2p": {"electrons_per_atom": 3.9, "centre_eV": -2.48, "lower_mark_eV": -5.4, "upper_mark_eV": -0.5}}, "shares_within_0.3_eV_of_the_valence_band_top_percent": {"N 2p": 74, "Pa 5f": 17, "Pa 6d": 4, "the rest": 4}, "shares_within_0.3_eV_of_the_conduction_band_bottom_percent": {"Pa 5f": 91, "Pa 6d": 6, "N 2p": 2, "the rest": 1}, "shares_of_the_highest_filled_state_percent": {"N 2p": 72, "Pa 5f": 22, "Pa 6d": 2, "the rest": 4}, "shares_of_the_lowest_empty_state_percent": {"Pa 5f": 86, "Pa 6d": 11, "N 2p": 1, "P 3p": 1, "the rest": 1}}, "structure": {"cell": {"a": 14.313, "b": 6.791, "c": 10.534, "beta": 121.69}, "sites": [["Pa", "8f", 0.039, 0.2444, 0.4655], ["Pa", "8f", 0.1468, 0.383, 0.8345], ["P", "8f", 0.1801, 0.0848, 0.3106], ["N", "8f", 0.0151, 0.4084, 0.8931], ["N", "8f", 0.0897, 0.0057, 0.6453], ["N", "8f", 0.1186, 0.2855, 0.3182], ["N", "8f", 0.1945, 0.0689, 0.9395], ["N", "8f", 0.2017, 0.3654, 0.6681]], "relaxed_in": "r²SCAN", "starting_structure": "a calculated one from the Alexandria database"}, "ground_state": {"method": "r²SCAN", "program": "our DFT code", "energy_above_hull_meV_per_atom": 0, "magnetic_order": "none"}, "run_times": {"this_property": ["Our DFT code, r²SCAN single point with density of states (32 atoms, 5×5×5 k-mesh, 10×10×10 k-mesh for the density of states): 4.4 min on 16 vCPUs (Intel Xeon)."]}}